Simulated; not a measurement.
{"step": "SiH(CH3)3* → Si(CH3)3* + H*", "covered_by": "hfac*, 2 in the cell, or 1.3 a nm²", "abbreviations": {"hfac": "hexafluoroacetylacetonate, C5HO2F6"}, "face": "Ru(0001)", "about": "Part of a network of reactions for the thermal atomic layer deposition of Ru on itself. The slab was cut from the crystal at rev-vdW-DF2's lattice (a = 2.711, c = 4.276 Å), and is 6.4 Å thick, with its lowest 50% of atoms held. In rev-vdW-DF2's tests of this slab with Cl, CO and an adatom, a finer k-mesh than the energies' moved an energy of adsorption by up to 0.01 eV (0.5%), a wider cell (where the site was the same) by 0.01 eV (0.6%), and more held layers by 0.07 eV (3.3%), where the percentages are of those energies' mean size.", "method": "Plane-wave PAW DFT in our DFT code. rev-vdW-DF2 made the structures and vibrations, from starts that learned potentials proposed, and r²SCAN+rVV10, optB88-vdW and RPBE are single points on those structures. optB88-vdW is close kin to rev-vdW-DF2, so their agreement shows little. RPBE has no dispersion, so it binds large fragments too weakly, to the slab and to each other. A star marks what is adsorbed. Energies are electronic, with no zero-point energy unless they say so. PET-MAD ran with D3 dispersion. The slab is Ru100, with its lowest 50 atoms held, in a cell of 1.59 nm² by 25 Å, with a dipole correction. Its k-mesh is 2×2 shifted for structures and 3×3 shifted for energies, which are extrapolated from a Gaussian smearing of 0.2 eV. Each energy had a search for lower electronic states. rev-vdW-DF2's also tested for a magnet, and the other methods have spin only where it found one. In a bond or a structure the slab's atoms are marked (s) and the layer's (l), and z is from the slab's highest atom under the layer alone. Atoms count as bonded within 1.22 times the sum of their covalent radii plus 0.1 Å, and hollows of different stacking aren't told apart. Wavenumbers are with the slab held still, so by the reduced mass the stretch of a bond to one of its atoms is too low, by up to about half where that atom is much the lighter. The layer is held still too, so the stretch of a heavy atom's bond to one of its light atoms can be several times too low. The layer's copies are spectators, and whatever the equation names is added to them. Every structure has that same count, which stay whole on the slab but are arranged anew, and its energy is taken against the layer alone, as its own search arranged it, which needn't be the lowest way. What is added can squeeze the spectators into the rest of a small cell, which can cost more than on a wide face at this coverage. Only a metal atom that is added, bare or in a complex, may bond to spectators, and not if one of its ligands is their like. Any other bond to one counts as another species, and so as another step. Whether such a layer would form, or last at a process's temperature, isn't tested here. Each reactant and product is at its lowest found, in a cell of its own with the whole layer. But SiH(CH3)3* was sought by landing the free molecule, so a lower form may lie behind a barrier. A path may pass through such a form, and the values still count from the given one.", "the_layer_alone_in_rev-vdW-DF2": {"copies_by_their_bonds": {"C to 1 Ru (×2); C to 2 Ru; O to 2 Ru (×2)": 2}}, "search": "The learned potential PET-MAD began 18 scans and 40 guesses with the bonds half made, tried tops in 64 further arrangements of the spectators, and refined the lowest. DFT tried 3 of its lowest paths, and a lower one may exist. Moves between sites, of the spectators too, are taken to be faster than the step.", "known_errors": ["Against 15 barriers of small molecules on Ru, Rh, Ir and NiAl, derived from measurements (three are those of functionals that match molecular beams, one of them RPBE), the mean absolute error was 0.41 eV (46% of the mean size) in rev-vdW-DF2, 0.50 (55%) in r²SCAN+rVV10, 0.35 (39%) in optB88-vdW and 0.16 (18%) in RPBE. On average rev-vdW-DF2 put the 7 from the gas 0.56 eV (77%) too low, the 5 splittings on the surface 0.29 eV (31%) too low and the 3 recombinations 0.28 eV (22%) too high. In rev-vdW-DF2, 29 differences between them of over 0.2 eV (0.87 on average) were 58% off, and 86% had the right sign. So rev-vdW-DF2 missed our pass mark (0.2 eV and 25%, with differences under 50% off and 85% right in sign). RPBE met it. Trends between faces are barely tested. No measured case had a halogen, a precursor or a large ligand, or was on Mo or a silicide.", "That check is of clean faces. Among spectators only two values were checked, water's binding among O on Ru and CO's barrier to burning among O on Rh (with 0.44 of a layer, against the measured 0.5), and the mean absolute error was 0.18 eV (20% of the mean size) in rev-vdW-DF2, 0.33 (37%) in r²SCAN+rVV10, 0.18 (21%) in optB88-vdW and 0.27 (30%) in RPBE. These are too few for a pass.", "A lower arrangement may exist. A fragment that is no step's reactant has seldom had such a start.", "Of 161 random states and tops on covered faces, a search twice as long from another seed found one lower by over 0.1 eV for 29 (18%), by 1.12 eV at most, and only a higher one for 25. It found one for 1 of the 2 that had none.", "In 14 random cases with no spin in the narrower cells, VASP's r²SCAN+rVV10 gave the saddles' heights over their two ends within 0.008 eV of this program's on average (1.0% of their mean size), and 0.04 eV at worst."], "outcome": "In DFT a rough band between a minimum of the reactants and one of the products showed no saddle above both, so the top is the highest minimum on it.", "top_above_the_reactants_eV": {"covered": {"rev-vdW-DF2": 0.02, "r²SCAN+rVV10": 0.05, "optB88-vdW": 0.0, "RPBE": -0.05, "range": "0.10 eV, of values near zero (0.05 eV without RPBE)"}}, "top_above_the_free_molecule_eV": {"covered": {"rev-vdW-DF2": -1.26, "r²SCAN+rVV10": -1.42, "optB88-vdW": -1.4, "RPBE": 0.08, "range": "1.50 eV, 144% of their mean size (0.16 eV without RPBE)", "signs": "differ, but only by RPBE's"}, "clean": {"rev-vdW-DF2": -0.29, "r²SCAN+rVV10": -0.41, "optB88-vdW": -0.38, "RPBE": 0.35}}, "rise_of_the_top_from_the_clean_face_eV": {"rev-vdW-DF2": -0.97, "r²SCAN+rVV10": -1.01, "optB88-vdW": -1.02, "RPBE": -0.27, "range": "0.75 eV, 92% of their mean size (0.05 eV without RPBE)", "signs": "agree"}, "rates": {"about": "By transition-state theory, at kT/h over the highest in free energy of the top and the two sides, with no tunnelling, diffusion or count of equivalent paths. Where two fragments meet, a constant is per site, and is to be multiplied by both coverages. The adsorbate's atoms vibrate harmonically on a rigid slab, with imaginary modes and those under 50 cm⁻¹ raised to that, which understates the entropy of what is loosely bound. They leave out the layer's own vibrations and the entropy of its arrangements. The products apart have no energy here, so no rise to them is counted.", "°C": [200, 300, 400], "forward": {"rev-vdW-DF2_zero_point_change_to_the_top_eV": 0.0, "rev-vdW-DF2_prefactor_over_the_top_at_300_°C_per_s": "9.6e+12", "log10_rate_constant_per_s": {"rev-vdW-DF2": [12.8, 12.9, 12.9], "r²SCAN+rVV10": [12.4, 12.6, 12.7], "optB88-vdW": [12.9, 13.0, 13.1], "RPBE": [13.0, 13.1, 13.1], "range": [0.6, 0.5, 0.4], "range_without_RPBE": [0.5, 0.4, 0.4]}}, "from_the_gas": {"about": "Of an ideal gas that is trapped at every collision, and then either leaves or takes this step, on 15 sites a nm². It assumes a free way to where the path begins, which may be a ready hole in the layer, so the real chance may be orders of magnitude lower.", "collisions_per_site_and_s_at_10_Pa": [9400.0, 8500.0, 7900.0], "log10_chance_per_collision_if_the_way_in_is_free": {"rev-vdW-DF2": [0.0, 0.0, 0.0], "r²SCAN+rVV10": [0.0, 0.0, 0.0], "optB88-vdW": [0.0, 0.0, 0.0], "RPBE": [-5.2, -4.7, -4.4], "range": [5.2, 4.7, 4.4], "range_without_RPBE": [0.0, 0.0, 0.0]}}}, "in_rev-vdW-DF2": {"apart": {"SiH(CH3)3*": "H to 1 Ru", "H*": "H to 3 Ru"}, "along_the_path": {"before": {"eV_against_the_top_on_the_structures_mesh": 0.0, "parting_Si5–H6_Å": 1.59, "bonded": "H to 1 Ru"}, "top": {"eV_against_the_top_on_the_structures_mesh": 0.0, "parting_Si5–H6_Å": 1.59, "bonded": "H to 1 Ru"}, "after": {"eV_against_the_top_on_the_structures_mesh": -0.19, "parting_Si5–H6_Å": 2.81, "bonded": "Si to 3 Ru; H to 3 Ru; C to 1 Ru (×2); H to 1 Ru"}}, "at_the_top": {"bonds_to_the_slab_Å": {"H6–Ru(s)": [1.75]}, "own_bonds_Å": {"C1–Si5": 1.87, "Si5–H6": 1.59, "Si5–C7": 1.87, "Si5–C11": 1.87}, "bader_charge_e": 0.21, "bader_charges_e": {"C1": -0.72, "Si5": 2.71, "C7": -0.74, "C11": -0.74}, "work_function_eV": {"the_layer_alone": 5.59, "with_it": 5.19}, "wavenumbers_cm-1": "35 72 84 85 114 140 144 194 202 207 215 233 513 600 664 670 682 734 741 798 832 837 1024 1228 1232 1241 1358 1371 1380 1391 1396 1408 1878 2814 2841 2944 2946 2948 3022 3037 3039 3049", "to_the_nearest_spectators_Å": ["Si5–O(l) 3.26", "Si5–O(l) 3.29"], "structure_Å": "C1 0.00 0.00 4.15; H2 0.07 -0.41 5.18; H3 0.87 0.65 3.97; H4 -0.91 0.60 4.08; Si5 -0.05 -1.41 2.93; H6 -0.06 -0.51 1.62; C7 -1.60 -2.44 3.11; H8 -1.59 -2.90 4.11; H9 -1.65 -3.29 2.39; H10 -2.52 -1.85 3.01; C11 1.46 -2.51 3.04; H12 1.46 -3.01 4.02; H13 2.40 -1.96 2.93; H14 1.44 -3.33 2.29; Ru(s) -0.04 -0.87 -0.09; O(l) 2.29 0.47 1.67; O(l) -2.30 0.61 1.63"}}, "notes": ["Some of the clean face's values are from a cell of another width.", "On the clean face, the saddle's mode hardly changes the reacting Si–H distance, so it's mainly another motion, such as a turn, a slide or an approach to the slab.", "Where a top lies below the reactants or the products, the barrier is only the rise to the higher of those.", "In RPBE the reactant lies above the free molecule at this structure, so barriers and rates from that state mean little there."], "doubts": ["The barrier to getting through the layer from the gas has no estimate here, and may be what limits this step.", "Some of these results are doubtful; see the notes after them."], "notes_on_the_results": {"doubts": ["In rev-vdW-DF2 3 of 5 starts of SiH(CH3)3* didn't stay as they were. The lowest of those became Si(CH3)3* + H*, 0.52 eV below the given state, which may be short-lived.", "On PET-MAD 7 of 56 starts of SiH(CH3)3* broke up, so it may split where it reaches the slab, as most of those starts put it in a ready hole in the layer. Its state is only the lowest that stayed whole."]}, "run_times": ["a search for a fragment's layers with the learned potential PET-MAD (212 atoms): 6,185 s on 16 vCPUs (AMD EPYC).", "anneals by molecular dynamics, and relaxations with a learned potential, and not DFT (128 atoms): 89 s on one shared H100.", "relaxations with a learned potential, and not DFT (128 atoms): 2 s on one shared H100.", "rev-vdW-DF2 relaxation of a slab in our DFT code, 4 runs (128 atoms): 179 to 399 s each on 16 vCPUs (AMD EPYC, Intel Xeon).", "a run of our DFT code that needed more memory (128 atoms): 363 s on 16 vCPUs (AMD EPYC).", "rev-vdW-DF2 single point on a slab in our DFT code, with a search for lower electronic states (128 atoms): 447 s on 32 vCPUs (AMD EPYC).", "a search for a fragment's poses with the learned potential PET-MAD (114 atoms): 899 s on 16 vCPUs (Intel Xeon).", "a search for a step's saddles with the learned potential PET-MAD, 2 runs (114 to 142 atoms): 1,683 to 1,879 s each on 16 vCPUs (AMD EPYC).", "a search for a fragment's poses among spectators with the learned potential PET-MAD (142 atoms): 1,076 s on 16 vCPUs (Intel Xeon).", "rev-vdW-DF2 search for a saddle and its ends in our DFT code, with the learned potential PET-MAD choosing the steps (142 atoms): 1,575 s on 16 vCPUs (AMD EPYC).", "rev-vdW-DF2 single point on a slab in our DFT code, with a search for lower electronic states, 3 runs (128 to 142 atoms): 69 to 2,025 s each on 16 vCPUs (AMD EPYC, Intel Xeon).", "r²SCAN+rVV10 single point on a slab in our DFT code, with a search for lower electronic states, 2 runs (128 to 142 atoms): 574 to 866 s each on 16 vCPUs (Intel Xeon).", "optB88-vdW single point on a slab in our DFT code, with a search for lower electronic states, 2 runs (128 to 142 atoms): 141 to 160 s each on 16 vCPUs (AMD EPYC).", "RPBE single point on a slab in our DFT code, with a search for lower electronic states, 2 runs (128 to 142 atoms): 119 to 147 s each on 16 vCPUs (AMD EPYC, Intel Xeon).", "rev-vdW-DF2 force constants of an adsorbate by finite differences in our DFT code, 3 runs (142 atoms): 1,113 to 2,414 s each on 16 vCPUs (AMD EPYC, Intel Xeon)."]}